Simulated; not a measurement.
{"formula": "InP", "space_group": "F-43m", "property": "the volume at which its energy is least, and the bulk modulus", "method": {"name": "AFQMC on the volume, starting from the crystal as relaxed in r²SCAN+rVV10", "program": "Our DFT code; VASP 6.6.1", "by_quantity": ["bulk modulus: AFQMC, under hydrostatic pressure; in a supercell of 8 atoms, carried to the infinite crystal by the RPA", "volume: AFQMC; in a supercell of 8 atoms, carried to the infinite crystal by the RPA"], "in_general": "Auxiliary-field quantum Monte Carlo (AFQMC), without a constraint, in a supercell of up to 168 electrons, carried to the infinite crystal by Hartree–Fock and the random-phase approximation (RPA). It takes three volumes, without vibrations. For twelve simple crystals its volumes lay 0.9% above the measurements in Goldzak et al. (2022) on average, and r²SCAN's 1.2%. Its bulk moduli missed by 2% (at most 8%), and r²SCAN's by 3%. Our DFT code does the random walk, with harder atomic datasets than a ground state's, at their own cutoff. VASP gives Hartree–Fock and the RPA. Our own scripts choose the supercells, extrapolate in the basis and the k-mesh, and add the parts.", "caveats": ["Our DFT code calculated the energy by auxiliary-field quantum Monte Carlo (AFQMC) at 23.06, 25.49 and 28.17 Å³ per atom, in a supercell of 8 atoms at one k-point, with a basis made from PBEsol's orbitals. VASP carried it to the infinite crystal by the random-phase approximation (RPA) on Hartree–Fock orbitals.", "The errors are judged from the walk's noise, and from our tests on other crystals against measurements and in larger supercells."]}, "notes": ["Our DFT code calculated the energy by auxiliary-field quantum Monte Carlo (AFQMC) at 23.06, 25.49 and 28.17 Å³ per atom, in a supercell of 8 atoms at one k-point, with a basis made from PBEsol's orbitals. VASP carried it to the infinite crystal by the random-phase approximation (RPA) on Hartree–Fock orbitals.", "The errors are judged from the walk's noise, and from our tests on other crystals against measurements and in larger supercells. The curve's shape is r²SCAN+rVV10's: the volume takes only its slope from AFQMC, and the bulk modulus its curvature too."], "structure": {"cell": {"a": 5.886}, "sites": [["In", "4a", 0, 0, 0], ["P", "4c", 0.25, 0.25, 0.25]], "relaxed_in": "r²SCAN+rVV10", "starting_structure": "a measured one from the Crystallography Open Database"}, "values": {"volume_by_AFQMC_in_Å³_per_atom": 25.22, "correction_by_AFQMC_to_the_volume_in_%": -1.1, "bulk_modulus_by_AFQMC_in_GPa": 72}, "notes_on_the_results": {"notes": ["Volume by AFQMC: 25.22 ± 0.27 Å³ per atom, with the atoms at rest, which is 1.1% smaller than r²SCAN+rVV10's 25.49. That makes a = 5.865 ± 0.021 Å. The difference is no more than the error, so it doesn't settle which volume is the larger.", "Bulk modulus by AFQMC: 72 ± 5 GPa, at that volume. On the same path r²SCAN+rVV10 gives 70 GPa, at its own volume.", "From the smallest volume to the largest, AFQMC's energy changes by 14 meV per atom, and r²SCAN+rVV10's by −9. Of AFQMC's, Hartree–Fock gives −132, the RPA's correlation 173 and the walk −26.", "Found in the same way, and set against r²SCAN+rVV10's, the volume with Hartree–Fock alone is over 5% larger, and with the RPA on Hartree–Fock orbitals it is about 2% smaller."], "on_the_method": {"uncertainty_of_the_calculation": {"bulk modulus": "5.0 GPa", "volume": "0.27 Å³ per atom"}}}, "run_times": {"this_calculation": ["Our DFT code, PBEsol ground state (2 atoms, 80 k-points): 1 s on 4 vCPUs (Intel Xeon).", "Our DFT code, r²SCAN+rVV10 relaxation in a fixed cell, 3 runs (2 atoms, 9×9×9 k-mesh, 1 step): 3 to 4 s each on 4 vCPUs (Intel Xeon), summing to 11 s.", "Our DFT code, free-projection AFQMC energy with its PBEsol orbitals, 3 runs (8 atoms, 1 k-point, 72 correlated electrons, 234 orbitals): from 12 min (statistical error of 1.0 meV per atom) to 29 min (statistical error of 1.1 meV per atom) on 32 vCPUs (Intel Xeon), summing to 66 min."]}}